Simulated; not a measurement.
{"formula": "Ca2Rh3IrSi4", "space_group": "P-4m2", "property": "relaxed structure and formation energy", "method": {"name": "r²SCAN", "program": "dft", "known_error": "On alloys and other crystals with few anions or none in our tests, it missed measured formation enthalpies by 0.05 eV per atom and volumes by 1.5% on average. Its competing phases and elements may have used any of our builds. Put on one zero, their energies agreed within 0.13 meV per atom in nine of ten, but about one magnetic run in fifty ended in another state."}, "notes": ["A learned potential took the relaxation's first steps, and DFT finished it. No distortion of lower symmetry was looked for, except any that an order of spins or orbitals brings, so the crystal may be unstable against one.", "The values with spin–orbit coupling rest on a further run, with no atom moved. All the others leave it out.", "The hull is built from a list of measured and predicted phases of these elements, in the same method. Most of those were relaxed by a learned potential and then loosely by DFT, which in a few left the potential's cell as it was.", "In our tests the cohesive energies of 22 transition metals missed by 0.4 eV per atom on average, and a compound carries its elements' errors in proportion.", "The states at the Fermi level are averaged over about 0.1 eV.", "A label such as Rh1 counts that element's sites, in the structure's order.", "The formation energy is relative to fcc Ca, fcc Rh, fcc Ir and diamond Si.", "Our list of phases has no other structure of this formula, so none was compared."], "structure": {"cell": {"a": 4.101, "c": 9.887}, "sites": [["Ca", "2g", 0, 0.5, 0.2516], ["Rh", "1a", 0, 0, 0], ["Rh", "2g", 0, 0.5, 0.6275], ["Ir", "1b", 0.5, 0.5, 0], ["Si", "1c", 0.5, 0.5, 0.5], ["Si", "1d", 0, 0, 0.5], ["Si", "2g", 0, 0.5, 0.8745]], "relaxed_in": "r²SCAN", "before_relaxation": {"source": "a calculated one from the Alexandria database", "space_group": "P-4m2", "cell": {"a": 4.142, "c": 9.877}, "sites": [["Ca", "2g", 0, 0.5, 0.2523], ["Rh", "1a", 0, 0, 0], ["Rh", "2g", 0, 0.5, 0.6268], ["Ir", "1b", 0.5, 0.5, 0], ["Si", "1c", 0.5, 0.5, 0.5], ["Si", "1d", 0, 0, 0.5], ["Si", "2g", 0, 0.5, 0.8735]]}}, "values": {"formation_energy_eV_per_atom": -0.961, "energy_above_hull_meV_per_atom": 82, "cohesive_energy_eV_per_atom": 5.59, "band_gap_eV": 0.0, "states_at_fermi_level_per_eV_per_atom": 0.43, "unenhanced_sommerfeld_coefficient_mJ_per_K2_per_mol_of_atoms": 1.02, "density_g_per_cm3": 6.92, "volume_Å3_per_atom": 16.63, "magnetic_order": "none", "formation_energy_with_spin_orbit_eV_per_atom": -0.954, "band_gap_with_spin_orbit_eV": 0.0, "states_at_fermi_level_with_spin_orbit_per_eV_per_atom": 0.43, "dimensions_of_bonding": 3, "is_polar": false, "nearest_neighbours_Å": {"Ir–Si": 2.4, "Rh–Si": 2.4, "Ca–Rh": 3.14}, "neighbours": {"Ca": "6 Rh (4 at 3.14 and 2 at 3.22 Å), 8 Si (4 at 3.16 and 4 at 3.20 Å) and 2 Ir at 3.22 Å [1 more Si at 3.73 Å]", "Rh1": "4 Si at 2.40 Å, 4 Ir at 2.90 Å and 4 Ca at 3.22 Å", "Rh2": "5 Si (4 at 2.41 and 1 at 2.44 Å) and 4 Ca at 3.14 Å", "Ir": "4 Si at 2.40 Å, 4 Rh at 2.90 Å and 4 Ca at 3.22 Å", "Si1 and Si2": "4 Rh at 2.41 Å, 4 Si at 2.90 Å and 4 Ca at 3.20 Å", "Si3": "3 Rh (2 at 2.40 and 1 at 2.44 Å), 2 Ir at 2.40 Å and 4 Ca at 3.16 Å [1 more Ca at 3.73 Å]"}, "shortest_distances_of_other_pairs_Å": {"Rh–Rh": 3.84}, "lowest_mixture_of_other_formulas": [{"formula": "CaRh2Si2", "space_group": "I4/mmm", "share_of_atoms": 0.5, "formation_energy_eV_per_atom": -1.046, "structure_is_from": "the Materials Project"}, {"formula": "CaRhIrSi2", "space_group": "I-4m2", "share_of_atoms": 0.5, "formation_energy_eV_per_atom": -1.04, "structure_is_from": "Alexandria"}], "energy_above_that_mixture_meV_per_atom": 82}, "notes_on_the_results": {"notes": ["No lower state came from starting with parallel or opposed spins."]}, "run_times": {"relaxation_and_ground_state": ["The learned potential PET-MAD, first guess at the structure, which DFT may not use (10 atoms): 11 s on 4 vCPUs (AMD EPYC).", "r²SCAN single point, 10 runs: from 10 s (10 atoms, 196 k-points, light settings) to 42 s (20 atoms, 98 k-points, spin-polarised, light settings) on 4 vCPUs (AMD EPYC), summing to 3.6 min.", "r²SCAN single point, 2 runs (20 atoms, 108 k-points, spin-polarised, light settings): 21 s each on 16 vCPUs (AMD EPYC).", "r²SCAN relaxation (10 atoms, 256 k-points, 5 steps): 10 s on 16 vCPUs (AMD EPYC).", "r²SCAN single point with band energies (10 atoms, 256 k-points, bands at 148 k-points): 12 s on 16 vCPUs (AMD EPYC).", "r²SCAN single point with density of states (10 atoms, 147 k-points, 1,176-point k-mesh for the density of states): 16 s on 4 vCPUs (AMD EPYC).", "r²SCAN+SOC single point with density of states (10 atoms, 147 k-points, 1,176-point k-mesh for the density of states): 34 s on 16 vCPUs (AMD EPYC).", "Together these used 42 vCPU-minutes."]}}